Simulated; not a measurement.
{"formula": "Ti4Sn2C", "space_group": "I4/mmm", "property": "orbital make-up of the electronic states", "method": {"name": "r²SCAN, with Löwdin's projections of the states", "program": "our DFT code", "known_error": "In our tests on 61 crystals, our DFT code and VASP agreed within 0.05 eV on a centre and 1 point on a share nine times in ten, but another choice of orbitals often changes a share by 10 to 60% of itself, and typically moves a centre by 0.1 eV, or by 0.3 for an early metal's d and 0.7 for a metal's p."}, "notes": ["Our DFT code projects the states on free atoms' orbitals, made orthogonal by Löwdin's method, and our own script averages over energy, so counts and shares are approximate.", "A shell's centre is the mean energy of the middle 80% of its filled states, over all its element's atoms, and its marks are the means around their 10% and 90% points. Its count includes its share of the bonds, so a formally empty shell has one too.", "Energies are from the Fermi level, and states are counted down to −17 eV. A shell may have gaps between its marks, so its centre is a mean and needn't be a level. Weight in a distant band can pull a mark far out, and the centre too.", "Densities of states are of both spins, and are converged to about 5%, except beside narrow peaks and in dips. Those at the Fermi level are averaged over about 0.1 eV, so beside a steep edge they take in its tail.", "The rest of the states lies in shells that aren't named, such as most elements' outer s, or in no orbital, as between the atoms. Most metals' empty p shells aren't projected on, so their neighbours' counts and shares take in part of that weight.", "These states are calculated without spin–orbit coupling, which would split Sn 5p."], "values": {"filled_shells": {"Ti 3d": {"electrons_per_atom": 2.9, "centre_eV": -1.99, "lower_mark_eV": -5.6, "upper_mark_eV": -0.2}, "Sn 5s": {"electrons_per_atom": 1.4, "centre_eV": -7.94, "lower_mark_eV": -8.8, "upper_mark_eV": -5.4}, "Sn 5p": {"electrons_per_atom": 3.2, "centre_eV": -2.65, "lower_mark_eV": -4.7, "upper_mark_eV": -1.6}, "C 2p": {"electrons_per_atom": 3.4, "centre_eV": -3.93, "lower_mark_eV": -5.2, "upper_mark_eV": -2.6}}, "states_at_the_fermi_level_per_eV_per_atom": 0.42, "mean_states_per_eV_per_atom_in_ranges_from_the_fermi_level": {"−1.5 to 0 eV": 0.46, "−0.3 to 0 eV": 0.82, "0 to 0.3 eV": 0.37, "0 to 1.5 eV": 1.03}, "shares_at_the_fermi_level_percent": {"Ti 3d": 90, "Sn 5p": 5, "C 2p": 1, "the rest": 4}, "states_at_the_fermi_level_per_eV_per_atom_of_its_element": {"Ti 3d": 0.65, "Sn 5s": 0.005, "Sn 5p": 0.076, "C 2p": 0.019}}, "structure": {"cell": {"a": 4.133, "c": 14.242}, "sites": [["Ti", "4c", 0, 0.5, 0], ["Ti", "4e", 0, 0, 0.1501], ["Sn", "4e", 0, 0, 0.3517], ["C", "2a", 0, 0, 0]], "relaxed_in": "r²SCAN", "starting_structure": "a calculated one from the Alexandria database"}, "ground_state": {"method": "r²SCAN", "program": "our DFT code", "energy_above_hull_meV_per_atom": 43, "magnetic_order": "none"}, "notes_on_the_results": {"notes": ["Within 1.5 eV of the Fermi level the density of states, per eV and atom and averaged over about 0.1 eV, is highest (1.89) at +0.80 eV. It stays above half of that from +0.53 to +0.97 eV. Within 1.5 eV of the Fermi level it is lowest (0.057) at −0.95 eV."]}, "run_times": {"this_property": ["Our DFT code, r²SCAN single point with density of states (7 atoms, 9×9×9 k-mesh, 17×17×17 k-mesh for the density of states): 15 s on 16 vCPUs (AMD EPYC)."]}}